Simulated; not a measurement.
{"formula": "BaPd(IO3)4", "space_group": "P1", "property": "an insulator's quasiparticle gap, as photoemission measures it", "method": {"name": "G₀W₀, starting from the crystal as relaxed in r²SCAN", "program": "dft", "settings": {"start": "r²SCAN"}, "as_run": ["G₀W₀ from r²SCAN, by the DFT code, on the structure that r²SCAN relaxed in the DFT code, with the screening's full dependence on frequency and without spin–orbit coupling or phonons."], "by_quantity": ["band gap, least direct gap: G₀W₀ from r²SCAN"], "in_general": "One step of many-body perturbation theory corrects a starting functional's band edges for screened exchange and correlation. Excitons, phonons and spin–orbit coupling, which usually lower absorption edges, are left out. Started from r²SCAN it averaged 0.1 eV above 24 simple solids' measured gaps, and started from HSE06 0.3, scattering by 0.2. From r²SCAN, shallow filled d levels left gaps too narrow, by 1.4 eV in CuCl and 0.5 in ZnO, probably partly because our basis is incomplete. The DFT code calculates the quasiparticle levels. Our own scripts extrapolate them in plane waves and k-points, interpolate the corrections onto the crystal's denser bands, and for heavy atoms may estimate spin–orbit coupling from its effect in r²SCAN."}, "notes": ["G₀W₀ from r²SCAN, by the DFT code, on the structure that r²SCAN relaxed in the DFT code, with the screening's full dependence on frequency and without spin–orbit coupling or phonons."], "caution": "Some of these results are doubtful; see the notes after them.", "values": {"band_gap_by_G₀W₀_from_r²SCAN_in_eV": 4.14, "least_direct_gap_by_G₀W₀_from_r²SCAN_in_eV": 4.17, "excess_of_the_least_direct_gap_over_the_band_gap_by_G₀W₀_from_r²SCAN_in_eV": 0.03}, "structure": {"cell": {"a": 5.835, "b": 7.374, "c": 8.109, "alpha": 105.35, "beta": 94.36, "gamma": 112.66}, "sites": [["Ba", "1a", 0.0008, 0.0003, 0.0003], ["Pd", "1a", 0.2191, 0.9977, 0.4747], ["I", "1a", 0.3011, 0.6928, 0.6898], ["I", "1a", 0.3075, 0.6432, 0.1739], ["I", "1a", 0.6111, 0.3441, 0.848], ["I", "1a", 0.6823, 0.308, 0.3425], ["O", "1a", 0.0326, 0.3955, 0.0943], ["O", "1a", 0.0801, 0.7809, 0.5928], ["O", "1a", 0.111, 0.7894, 0.2356], ["O", "1a", 0.1692, 0.697, 0.8862], ["O", "1a", 0.2919, 0.2109, 0.7066], ["O", "1a", 0.3401, 0.2131, 0.3528], ["O", "1a", 0.424, 0.6436, 0.3865], ["O", "1a", 0.483, 0.3109, 0.0417], ["O", "1a", 0.5765, 0.9396, 0.774], ["O", "1a", 0.6306, 0.6018, 0.8781], ["O", "1a", 0.688, 0.0639, 0.2283], ["O", "1a", 0.8121, 0.3393, 0.5637]], "relaxed_in": "r²SCAN", "starting_structure": "a measured one from the Crystallography Open Database"}, "notes_on_the_results": {"notes": ["Band gap by G₀W₀: 4.14 eV, indirect, from the zone-boundary point k = (0, 0, 0.5) to the zone-boundary point k = (0.5, 0, −0.5). The least direct gap is 4.17 eV, at the zone-boundary point k = (0, 0.5, −0.5). Other k-points, in another valley or along a flat band, lie so near an edge in energy that whether the gap is direct is too close to tell. Taken at face value, the valence band is 0.01 eV lower at the zone-boundary point k = (0, 0.5, −0.5) than at the zone-boundary point k = (0, 0, 0.5), and the conduction band is 0.02 eV higher at the zone-boundary point k = (0.5, −0.5, 0.5) than at the zone-boundary point k = (0.5, 0, −0.5). Here k is in the reciprocal axes of the conventional cell.", "In r²SCAN, G₀W₀'s two edge states lie 2.35 eV apart. With bare exact exchange in place of r²SCAN's exchange and correlation they would lie 12.7 eV apart, so screening takes back 8.5 eV. The quasiparticles' weights Z are 0.74 at the top and 0.76 at the bottom.", "Convergence: 18 k-points, with the screening and the empty bands cut off at 100 eV, give an unconverged 4.12 eV. Extrapolating the mesh, from 8 and 18 points, changes that by −0.01 eV. Extrapolating the basis, by runs with harder PAW files and cutoffs of up to 260 eV on a coarser mesh, and by a remainder that is fitted to higher cutoffs in small cells, changes it by +0.03 eV. An edge lies between the mesh's points, where the correction is interpolated. The numerical error is about ±0.07 eV, mostly from the basis.", "Spin–orbit coupling narrows r²SCAN's gap by 0.07 eV, and with its effect on each edge G₀W₀ would give about 4.08 eV."], "on_the_method": {"caveats": ["An edge lies between the mesh's points, where the correction is interpolated. The numerical error is about ±0.07 eV, mostly from the basis."], "uncertainty_of_the_calculation": {"band gap": "0.07 eV"}}}, "run_times": {"this_calculation": ["G₀W₀@r²SCAN quasiparticle energies with their ground state, 3 runs (18 atoms): from 35 s (4 k-points, 775 bands, 100 eV screening cutoff) to 78 s (4 k-points, 827 bands, 105 eV screening cutoff) on 4 vCPUs (Intel Xeon), summing to 3.0 min.", "G₀W₀@r²SCAN quasiparticle energies with their ground state, 2 runs (18 atoms): 36 s (18 k-points, 775 bands, 100 eV screening cutoff) and 38 s (4 k-points, 1,548 bands, 165 eV screening cutoff) on 16 vCPUs (AMD EPYC).", "G₀W₀@r²SCAN quasiparticle energies with their ground state (18 atoms, 4 k-points, 2,980 bands, 260 eV screening cutoff): 2.5 min on 60 vCPUs (AMD EPYC).", "r²SCAN single point with band energies, 2 runs (18 atoms, 36 k-points): 27 s (bands at 11 k-points) and 28 s (bands at 3 k-points) on 4 vCPUs (Intel Xeon).", "r²SCAN+SOC single point with band energies (18 atoms, 36 k-points, with a search for the band edges over many further k-points): 29 s on 16 vCPUs (AMD EPYC).", "Together these used 3.2 vCPU-hours."]}}